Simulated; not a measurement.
{"material": "amorphous Sb₁₉As₁₂Te₃₈Se₃₁", "nominal_atomic_percent": {"As": 12.0, "Sb": 19.0, "Se": 31.0, "Te": 38.0}, "how_its_cells_were_made": "A learned potential (a NEP) cooled 6 melts of about 100 atoms (starting temperature 1200 K) at 0.7 K/ps, under 0.3 GPa, and another, PET-MAD, annealed them. VASP, in r²SCAN+rVV10 without spin, then relaxed each glass's atoms and volume at 0 K. The melts were cooled under a load, which was chosen to bring six trial glasses near their measured densities. So fast a quench leaves more disorder than a real glass has, and the composition may really crystallise or unmix.", "cell": "Number 4 of 6. One cell's values scatter about the glass's.", "atoms_in_the_cell": {"As": 12, "Sb": 20, "Se": 32, "Te": 39}, "structure": {"method": "A learned potential's quench, last relaxed in r²SCAN+rVV10 by our DFT code.", "cubic_cell_side_angstrom": 15.02, "positions_angstrom": {"As": [[0.61, 2.02, 6.92], [10.28, 8.72, 11.63], [13.12, 1.25, 12.65], [14.83, 14.78, 11.68], [1.19, 3.38, 14.11], [13.15, 8.6, 0.67], [5.34, 4.72, 8.76], [2.62, 12.02, 4.45], [1.86, 14.02, 8.96], [7.1, 9.93, 12.34], [14.63, 4.72, 0.47], [0.33, 3.42, 3.82]], "Sb": [[2.57, 10.05, 2.52], [3.51, 13.59, 12.68], [14.13, 8.19, 4.38], [6.45, 7.91, 7.41], [3.75, 10.51, 10.23], [14.51, 5.25, 9.94], [5.38, 12.71, 1.62], [8.54, 13.43, 12.95], [14.04, 0.66, 0.63], [5.78, 14.28, 9.46], [8.69, 3.28, 8.22], [1.15, 10.0, 13.76], [5.89, 8.36, 0.61], [10.1, 7.78, 4.6], [2.79, 7.48, 5.84], [13.3, 8.8, 8.73], [2.33, 6.81, 8.68], [10.12, 7.31, 0.69], [9.0, 1.03, 0.72], [9.0, 10.94, 7.61]], "Se": [[5.76, 12.5, 11.33], [7.6, 5.24, 9.55], [1.9, 11.88, 11.46], [4.27, 13.67, 3.77], [5.43, 5.22, 6.43], [4.86, 7.15, 9.52], [1.18, 14.72, 13.59], [0.94, 9.39, 5.8], [8.2, 7.75, 12.33], [14.29, 3.43, 12.59], [11.08, 4.43, 5.32], [3.29, 0.23, 10.59], [2.19, 1.88, 3.49], [3.66, 7.28, 1.09], [12.31, 6.68, 1.97], [4.57, 9.3, 6.25], [6.43, 2.05, 8.12], [0.33, 7.84, 0.12], [2.4, 11.59, 0.47], [7.0, 9.98, 9.02], [5.0, 9.27, 13.27], [10.5, 14.38, 14.41], [12.07, 9.15, 5.7], [9.72, 12.28, 10.83], [14.34, 6.6, 7.66], [1.52, 9.09, 9.53], [5.3, 10.25, 2.61], [2.27, 5.35, 13.21], [8.37, 9.55, 5.48], [0.96, 5.28, 2.46], [9.51, 9.13, 2.42], [13.31, 2.99, 1.54]], "Te": [[13.83, 12.19, 6.28], [12.15, 1.34, 10.2], [1.61, 15.02, 1.78], [10.7, 1.28, 3.06], [10.49, 8.3, 8.98], [6.32, 2.45, 3.01], [11.1, 12.78, 5.42], [1.87, 4.07, 5.87], [6.83, 12.54, 6.48], [9.27, 1.39, 11.01], [8.36, 11.04, 14.46], [2.73, 0.44, 6.96], [12.46, 14.26, 2.59], [8.14, 13.04, 2.33], [8.74, 5.08, 1.8], [11.79, 6.71, 12.4], [6.19, 0.43, 13.85], [3.43, 12.19, 7.96], [13.32, 14.25, 8.32], [6.44, 4.7, 14.48], [12.32, 3.39, 7.25], [6.31, 1.63, 11.11], [0.72, 2.73, 9.42], [13.92, 10.31, 2.54], [13.89, 11.66, 14.29], [6.79, 6.69, 3.2], [13.99, 8.19, 11.48], [8.35, 4.57, 5.72], [11.46, 0.39, 6.53], [8.91, 14.16, 9.3], [8.29, 14.26, 4.87], [4.82, 4.92, 2.26], [8.72, 4.3, 12.65], [10.44, 3.42, 14.67], [13.13, 12.68, 11.9], [0.34, 13.38, 4.0], [11.68, 4.89, 9.7], [4.39, 4.16, 12.45], [4.73, 1.38, 1.02]]}}, "density": {"method": "The volume that VASP's r²SCAN+rVV10 gave after the learned potential's quench.", "known_error": "It was about 4% under the measured density in 32 chalcogenide glasses and films.", "g_per_cm3": 5.31}, "thermal_conductivity": {"method": "Calculated by the harmonic theory of Allen and Feldman, in r²SCAN+rVV10 without spin, by our plane-wave PAW DFT code. That relaxed the cell's atoms again at its volume, to 0.003 eV/Å, and found its force constants by perturbation theory, at 300 eV and Γ. They were interpolated to 4×4×4 wavevectors, with the long-ranged forces of the Born charges. A mode's diffusivity sums its couplings to the others by the heat flux, and we gave that sum's delta function a Gaussian's standard deviation of 0.29 meV, which is four spacings of the lower half of the modes. The modes have Bose–Einstein statistics, and the structure is frozen at every temperature. Anharmonicity, the long free paths of sound waves, any electrons' heat and a film's interfaces are left out.", "known_error": "It usually reads low, and it failed its check on changes. For about 35 chalcogenide glasses and films at room temperature, it gave a median of about 0.75 of the measured value, and 0.6 to 1.15 for eight in ten. Most bulk selenides read about 0.7, as did Ge₂Sb₂Te₅, the best-measured film, while one laboratory's films and two Te-rich glasses mostly read high. It followed the changes among bulk Ge–Ga–Se glasses, but among like tellurides it did worse than assuming none. Other temperatures are unchecked, and many such glasses soften or crystallise below 600 K.", "at_300_k_w_per_m_k": 0.145, "along_x_y_and_z_at_300_k_w_per_m_k": [0.151, 0.149, 0.137], "by_temperature_w_per_m_k": {"100 K": 0.135, "150 K": 0.141, "200 K": 0.144, "250 K": 0.145, "300 K": 0.145, "400 K": 0.146, "500 K": 0.146, "600 K": 0.147}}, "dielectric_response": {"method": "Perturbation theory in r²SCAN+rVV10 by our DFT code, on one shifted k-point, with the ions' part from the harmonic modes at Γ. One soft mode can dominate that part in a cell.", "known_error": "These weren't checked against measurements, and defect levels in a quenched cell's gap can inflate them. In 99 chalcogenide cells the electronic constant was a median 6% above that of a method in VASP, and the static one 9%. In this cell, the program warned that the k-points may be too few for this response.", "electronic_dielectric_constant": 15.0, "static_dielectric_constant": 36.0, "mean_born_charges_e": {"As": 1.45, "Sb": 3.24, "Se": -2.05, "Te": -0.43}}, "run_times": ["r²SCAN+rVV10 relaxation, perturbation theory with a field and Allen–Feldman sums in our DFT code (103 atoms): 3,251 s on 16 vCPUs (AMD EPYC)."]}